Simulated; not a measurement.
{"material": "Bi(0001) on Ti-ended Ti₃AlC₂(0001) (312 MAX structure)", "family": "metal films on conducting carbides and nitrides", "design": {"metal": "Bi(0001)", "substrate": "Ti3AlC2(0001):Ti"}, "interface": "Bi(0001) on Ti-ended Ti₃AlC₂(0001) (312 MAX structure)", "metal_structure": "α-arsenic", "model": "A clean film on a clean face, at 0 K. It is strained to a common cell with at least six of its atoms to a layer, and never to a smaller one or a multiple of that, even where the two lattices match, so it usually meets the face at many different sites. The work of adhesion is the work to part them, or twice the metal's surface energy if that is less. The contact angle follows from it by the Young–Dupré equation.", "method": "r²SCAN+rVV10 with PAW at 450 eV, in the DFT code. The learned potential PET-MAD searched for the face's reconstruction and the film's placing, and DFT relaxed the lowest that it found, with the ceramic's lower half held and the film's outer layers rigid. There is no dipole correction. Each material's crystal and surface energy, and an insulator's band edges, were calculated once beforehand, and aren't among this design's timed runs.", "check_against_measurements": {"summary": "The work of adhesion was compared with published wetting, mostly read at second hand (Samsonov 1980, Xiao 1996, Nicholas 1998, Frage 2002, and others). Nearly all is of liquid drops, whose works were divided by 0.78, the median ratio of the liquids' measured tensions to the calculated surface energies. Only six pairs on these crystals were scored, too few for a verdict. Changes between Ag, Cu, Co and Ni on TiN were 0.89 J/m² off, against 1.68 for predicting none. The one change of substrate was 2.7 J/m² off, against a single doubtful angle for Co on ZrN, so the least change is supported only for a change of metal. On TiN and TiC, Ag, Cu, Co and Sn came out 0.5 to 1.2 J/m² too high. Pairs that reacted in the laboratory or were disputed were left out, though some are allowed here, such as Co on TiC. The angle was not scored, and the height is unchecked. Those six are all on the rock salt structure. Two that were found later, Cu on Mo₂C and Ag on Ti₂SnC, were missed by 0.1 and 0.2 J/m². The second was calculated to wet fully, so its value is just twice silver's surface energy. The other structures are unchecked, as are films of Sb, Bi and compounds.", "properties": {"work of adhesion": {"bar": "missed, with an error in a change of 1.30 J/m² where at most 0.45 was allowed, on 4 independent changes where 8 were needed", "least_change_taken_as_resolved": "1.5 J/m²"}}}, "warnings": ["This face's ending names its highest atoms, or an ionic crystal's highest cation, which needn't make up its whole outer plane.", "There is no spin–orbit coupling, which weakens the bonds of metallic bismuth, and lowers the conduction edge of a compound of lead or bismuth."], "work_of_adhesion_J_per_m2": 0.62, "work_to_part_J_per_m2": 1.84, "work_to_part_before_sides_relax_J_per_m2": 1.95, "work_to_part_by_PET_MAD_J_per_m2": 1.66, "given_back_as_sides_relax_J_per_m2": {"film": 0.08, "ceramic": 0.02}, "contact_angle_degrees": 0, "metal_surface_energy_J_per_m2": 0.31, "ceramic_surface_energy_mean_of_both_faces_J_per_m2": 2.29, "first_layer_above_highest_ceramic_atom_angstrom": 2.45, "first_layer_to_nearest_ceramic_atom": {"Bi–Ti": {"least_angstrom": 2.73, "mean_angstrom": 2.8, "film_atoms": 7, "film_atoms_near_the_least": 7, "near_means_within_angstrom": 0.35}, "Bi–C": {"least_angstrom": 3.59, "mean_angstrom": 3.73, "film_atoms": 7, "film_atoms_near_the_least": 7, "near_means_within_angstrom": 0.35}, "Bi–Al": {"least_angstrom": 9.49, "mean_angstrom": 9.57, "film_atoms": 7, "film_atoms_near_the_least": 7, "near_means_within_angstrom": 0.35}}, "in_the_top_angstrom_of_a_cell_of_the_bare_face": "1 Ti", "area_angstrom2": 121.9, "film_principal_strains": [0.0496, -0.0622], "angle_as_laid_between_film_shortest_in_plane_bond_and_face_shortest_repeat_degrees": 9.8, "k_mesh": [3, 2, 1], "crystals": ["Ti₃AlC₂ is indexed in P63/mmc, with a = 3.064 Å, c = 18.600 Å, as DFT relaxed it. It started from the Materials Project's entry mp-3747, which PET-MAD relaxed first.", "Bi is indexed in R-3m, with a = 4.521 Å, c = 12.034 Å, as DFT relaxed it. It started from the Crystallography Open Database's entry 9009658, which PET-MAD relaxed first."], "structure_relaxed_by_PET_MAD": {"cell_angstrom": [[7.66, -2.653, 0.0], [7.66, 13.267, 0.0], [0.0, 0.0, 39.459]], "elements": ["Ti", "Ti", "Ti", "Ti", "Ti", "Ti", "Ti", "Ti", "Ti", "Ti", "Ti", "Ti", "Ti", "Ti", "Ti", "C", "C", "C", "C", "C", "C", "C", "C", "C", "C", "C", "C", "C", "C", "C", "Ti", "Ti", "Ti", "Ti", "Ti", "Ti", "Ti", "Ti", "Ti", "Ti", "Ti", "Ti", "Ti", "Ti", "Ti", "C", "C", "C", "C", "C", "C", "C", "C", "C", "C", "C", "C", "C", "C", "C", "Ti", "Ti", "Ti", "Ti", "Ti", "Ti", "Ti", "Ti", "Ti", "Ti", "Ti", "Ti", "Ti", "Ti", "Ti", "Al", "Al", "Al", "Al", "Al", "Al", "Al", "Al", "Al", "Al", "Al", "Al", "Al", "Al", "Al", "Ti", "Ti", "Ti", "Ti", "Ti", "Ti", "Ti", "Ti", "Ti", "Ti", "Ti", "Ti", "Ti", "Ti", "Ti", "C", "C", "C", "C", "C", "C", "C", "C", "C", "C", "C", "C", "C", "C", "C", "Ti", "Ti", "Ti", "Ti", "Ti", "Ti", "Ti", "Ti", "Ti", "Ti", "Ti", "Ti", "Ti", "Ti", "Ti", "C", "C", "C", "C", "C", "C", "C", "C", "C", "C", "C", "C", "C", "C", "C", "Ti", "Ti", "Ti", "Ti", "Ti", "Ti", "Ti", "Ti", "Ti", "Ti", "Ti", "Ti", "Ti", "Ti", "Ti", "Al", "Al", "Al", "Al", "Al", "Al", "Al", "Al", "Al", "Al", "Al", "Al", "Al", "Al", "Al", "Bi", "Bi", "Bi", "Bi", "Bi", "Bi", "Bi", "Bi", "Bi", "Bi", "Bi", "Bi", "Bi", "Bi", "Bi", "Bi", "Bi", "Bi", "Bi", "Bi", "Bi", "Bi", "Bi", "Bi", "Bi", "Bi", "Bi", "Bi", "Bi", "Bi", "Bi", "Bi", "Bi", "Bi", "Bi", "Bi", "Bi", "Bi", "Bi", "Bi", "Bi", "Bi"], "positions_angstrom": [[10.728, 6.173, 21.762], [6.109, 8.833, 21.791], [9.174, 8.828, 21.844], [9.186, 3.538, 21.774], [4.595, 6.189, 21.791], [7.644, 6.181, 21.693], [7.653, 0.875, 21.81], [3.049, 3.527, 21.86], [6.14, 3.536, 21.748], [6.128, -1.768, 21.738], [1.528, 0.873, 21.716], [4.606, 0.876, 21.792], [12.262, 8.843, 21.818], [7.656, 11.488, 21.732], [10.712, 11.492, 21.824], [12.248, 7.074, 20.732], [7.657, 9.712, 20.745], [10.718, 9.72, 20.804], [10.721, 4.397, 20.728], [6.121, 7.082, 20.711], [9.204, 7.072, 20.746], [9.196, 1.756, 20.78], [4.584, 4.42, 20.774], [7.658, 4.407, 20.71], [7.668, -0.875, 20.721], [3.074, 1.764, 20.746], [6.124, 1.763, 20.725], [13.774, 9.731, 20.734], [9.191, 12.356, 20.724], [4.59, -0.892, 20.734], [6.117, 10.606, 19.434], [9.201, 10.591, 19.44], [12.239, 10.606, 19.439], [4.595, 7.956, 19.428], [7.666, 7.967, 19.428], [10.722, 7.967, 19.445], [3.064, 5.287, 19.441], [6.112, 5.299, 19.416], [9.198, 5.296, 19.418], [1.542, 2.662, 19.435], [4.585, 2.652, 19.442], [7.664, 2.635, 19.43], [-0.005, -0.007, 19.416], [3.068, -0.014, 19.432], [6.128, 0.004, 19.43], [10.722, 6.188, 18.133], [6.125, 8.84, 18.127], [9.192, 8.838, 18.133], [9.192, 3.527, 18.132], [4.59, 6.183, 18.13], [7.658, 6.185, 18.133], [7.66, 0.877, 18.13], [3.063, 3.531, 18.133], [6.125, 3.528, 18.134], [6.122, -1.776, 18.135], [1.532, 0.878, 18.136], [4.593, 0.879, 18.132], [12.251, 8.839, 18.136], [7.658, 11.488, 18.137], [10.72, 11.489, 18.134], [12.25, 7.071, 17.06], [7.656, 9.726, 17.06], [10.721, 9.722, 17.058], [10.722, 4.415, 17.059], [6.126, 7.07, 17.058], [9.189, 7.07, 17.06], [9.19, 1.763, 17.057], [4.593, 4.413, 17.058], [7.656, 4.414, 17.06], [7.657, -0.891, 17.061], [3.06, 1.76, 17.061], [6.123, 1.763, 17.059], [13.783, 9.722, 17.062], [9.188, 12.374, 17.062], [4.594, -0.892, 17.06], [6.125, 10.614, 14.768], [9.189, 10.613, 14.768], [12.254, 10.612, 14.768], [4.593, 7.96, 14.767], [7.657, 7.959, 14.767], [10.721, 7.959, 14.767], [3.062, 5.305, 14.767], [6.126, 5.305, 14.767], [9.189, 5.305, 14.768], [1.529, 2.651, 14.768], [4.593, 2.651, 14.767], [7.657, 2.652, 14.767], [-0.003, -0.002, 14.768], [3.061, -0.002, 14.768], [6.125, -0.002, 14.768], [12.256, 7.076, 12.473], [7.66, 9.729, 12.473], [10.724, 9.729, 12.473], [10.724, 4.422, 12.473], [6.128, 7.076, 12.473], [9.192, 7.076, 12.473], [9.192, 1.769, 12.473], [4.596, 4.422, 12.473], [7.66, 4.422, 12.473], [7.66, -0.884, 12.473], [3.064, 1.769, 12.473], [6.128, 1.769, 12.473], [13.788, 9.729, 12.473], [9.192, 12.383, 12.473], [4.596, -0.884, 12.473], [10.724, 6.191, 11.401], [6.128, 8.845, 11.401], [9.192, 8.845, 11.401], [9.192, 3.538, 11.401], [4.596, 6.191, 11.401], [7.66, 6.191, 11.401], [7.66, 0.884, 11.401], [3.064, 3.538, 11.401], [6.128, 3.538, 11.401], [6.128, -1.769, 11.401], [1.532, 0.884, 11.401], [4.596, 0.884, 11.401], [12.256, 8.845, 11.401], [7.66, 11.498, 11.401], [10.724, 11.498, 11.401], [13.788, 7.96, 10.104], [9.192, 10.614, 10.104], [12.256, 10.614, 10.104], [12.256, 5.307, 10.104], [7.66, 7.96, 10.104], [10.724, 7.96, 10.104], [10.724, 2.653, 10.104], [6.128, 5.307, 10.104], [9.192, 5.307, 10.104], [9.192, -0.0, 10.104], [4.596, 2.653, 10.104], [7.66, 2.653, 10.104], [7.66, -2.653, 10.104], [3.064, -0.0, 10.104], [6.128, -0.0, 10.104], [12.256, 7.076, 8.824], [7.66, 9.729, 8.824], [10.724, 9.729, 8.824], [10.724, 4.422, 8.824], [6.128, 7.076, 8.824], [9.192, 7.076, 8.824], [9.192, 1.769, 8.824], [4.596, 4.422, 8.824], [7.66, 4.422, 8.824], [7.66, -0.884, 8.824], [3.064, 1.769, 8.824], [6.128, 1.769, 8.824], [13.788, 9.729, 8.824], [9.192, 12.383, 8.824], [4.596, -0.884, 8.824], [10.724, 6.191, 7.735], [6.128, 8.845, 7.735], [9.192, 8.845, 7.735], [9.192, 3.538, 7.735], [4.596, 6.191, 7.735], [7.66, 6.191, 7.735], [7.66, 0.884, 7.735], [3.064, 3.538, 7.735], [6.128, 3.538, 7.735], [6.128, -1.769, 7.735], [1.532, 0.884, 7.735], [4.596, 0.884, 7.735], [12.256, 8.845, 7.735], [7.66, 11.498, 7.735], [10.724, 11.498, 7.735], [13.787, 7.96, 5.5], [9.192, 10.614, 5.5], [12.255, 10.614, 5.5], [12.255, 5.307, 5.5], [7.66, 7.96, 5.5], [10.723, 7.96, 5.5], [10.723, 2.653, 5.5], [6.128, 5.307, 5.5], [9.192, 5.307, 5.5], [9.192, -0.0, 5.5], [4.596, 2.653, 5.5], [7.66, 2.653, 5.5], [15.319, 10.614, 5.5], [3.064, -0.0, 5.5], [6.128, -0.0, 5.5], [11.459, 7.28, 24.279], [7.081, 6.626, 24.333], [10.569, 3.049, 24.255], [12.568, 11.373, 24.283], [16.107, 8.019, 24.281], [13.686, 15.536, 24.275], [16.954, 12.424, 24.291], [13.427, 8.901, 25.95], [9.068, 8.271, 26.048], [12.377, 4.802, 26.059], [14.504, 13.166, 26.039], [10.249, 12.438, 26.018], [8.01, 4.034, 25.902], [18.936, 13.894, 26.055], [14.398, 6.524, 28.335], [10.021, 5.766, 28.335], [5.644, 5.008, 28.335], [15.492, 10.694, 28.335], [11.115, 9.936, 28.335], [16.587, 14.864, 28.335], [12.21, 14.106, 28.335], [11.845, 7.409, 29.948], [7.468, 6.651, 29.948], [10.751, 3.239, 29.948], [12.939, 11.578, 29.948], [16.222, 8.167, 29.948], [14.033, 15.748, 29.948], [17.316, 12.337, 29.948], [13.669, 9.051, 32.346], [9.292, 8.293, 32.346], [12.574, 4.882, 32.346], [14.763, 13.221, 32.346], [10.386, 12.463, 32.346], [8.197, 4.124, 32.346], [19.14, 13.979, 32.346], [14.398, 6.524, 33.959], [10.021, 5.766, 33.959], [5.644, 5.008, 33.959], [15.492, 10.694, 33.959], [11.115, 9.936, 33.959], [16.587, 14.864, 33.959], [12.21, 14.106, 33.959]]}, "structure_relaxed_by_DFT": {"cell_angstrom": [[7.66, -2.653, 0.0], [7.66, 13.267, 0.0], [0.0, 0.0, 39.459]], "elements": ["Ti", "Ti", "Ti", "Ti", "Ti", "Ti", "Ti", "Ti", "Ti", "Ti", "Ti", "Ti", "Ti", "Ti", "Ti", "C", "C", "C", "C", "C", "C", "C", "C", "C", "C", "C", "C", "C", "C", "C", "Ti", "Ti", "Ti", "Ti", "Ti", "Ti", "Ti", "Ti", "Ti", "Ti", "Ti", "Ti", "Ti", "Ti", "Ti", "C", "C", "C", "C", "C", "C", "C", "C", "C", "C", "C", "C", "C", "C", "C", "Ti", "Ti", "Ti", "Ti", "Ti", "Ti", "Ti", "Ti", "Ti", "Ti", "Ti", "Ti", "Ti", "Ti", "Ti", "Al", "Al", "Al", "Al", "Al", "Al", "Al", "Al", "Al", "Al", "Al", "Al", "Al", "Al", "Al", "Ti", "Ti", "Ti", "Ti", "Ti", "Ti", "Ti", "Ti", "Ti", "Ti", "Ti", "Ti", "Ti", "Ti", "Ti", "C", "C", "C", "C", "C", "C", "C", "C", "C", "C", "C", "C", "C", "C", "C", "Ti", "Ti", "Ti", "Ti", "Ti", "Ti", "Ti", "Ti", "Ti", "Ti", "Ti", "Ti", "Ti", "Ti", "Ti", "C", "C", "C", "C", "C", "C", "C", "C", "C", "C", "C", "C", "C", "C", "C", "Ti", "Ti", "Ti", "Ti", "Ti", "Ti", "Ti", "Ti", "Ti", "Ti", "Ti", "Ti", "Ti", "Ti", "Ti", "Al", "Al", "Al", "Al", "Al", "Al", "Al", "Al", "Al", "Al", "Al", "Al", "Al", "Al", "Al", "Bi", "Bi", "Bi", "Bi", "Bi", "Bi", "Bi", "Bi", "Bi", "Bi", "Bi", "Bi", "Bi", "Bi", "Bi", "Bi", "Bi", "Bi", "Bi", "Bi", "Bi", "Bi", "Bi", "Bi", "Bi", "Bi", "Bi", "Bi", "Bi", "Bi", "Bi", "Bi", "Bi", "Bi", "Bi", "Bi", "Bi", "Bi", "Bi", "Bi", "Bi", "Bi"], "positions_angstrom": [[10.725, 6.175, 21.736], [6.113, 8.859, 21.788], [9.181, 8.834, 21.815], [9.176, 3.544, 21.761], [4.601, 6.199, 21.786], [7.652, 6.199, 21.681], [7.642, 0.891, 21.794], [3.055, 3.517, 21.827], [6.128, 3.534, 21.729], [6.13, -1.752, 21.722], [1.53, 0.877, 21.697], [4.596, 0.879, 21.776], [12.254, 8.834, 21.791], [7.647, 11.496, 21.726], [10.716, 11.501, 21.803], [12.255, 7.077, 20.711], [7.657, 9.717, 20.73], [10.718, 9.727, 20.773], [10.72, 4.404, 20.721], [6.116, 7.095, 20.714], [9.203, 7.085, 20.722], [9.191, 1.759, 20.763], [4.581, 4.431, 20.757], [7.654, 4.417, 20.707], [7.663, -0.868, 20.714], [3.072, 1.771, 20.72], [6.122, 1.762, 20.707], [13.773, 9.738, 20.73], [9.189, 12.362, 20.719], [4.584, -0.885, 20.718], [6.121, 10.611, 19.412], [9.195, 10.602, 19.419], [12.242, 10.611, 19.418], [4.593, 7.959, 19.41], [7.656, 7.971, 19.408], [10.724, 7.967, 19.418], [3.062, 5.298, 19.425], [6.113, 5.308, 19.399], [9.196, 5.3, 19.397], [1.534, 2.664, 19.414], [4.587, 2.655, 19.418], [7.66, 2.645, 19.409], [-0.005, -0.003, 19.394], [3.066, -0.006, 19.408], [6.123, 0.004, 19.409], [10.722, 6.191, 18.126], [6.124, 8.845, 18.124], [9.19, 8.843, 18.13], [9.19, 3.533, 18.128], [4.59, 6.189, 18.128], [7.656, 6.19, 18.125], [7.658, 0.882, 18.127], [3.062, 3.537, 18.132], [6.124, 3.537, 18.128], [6.123, -1.771, 18.127], [1.53, 0.883, 18.127], [4.592, 0.884, 18.125], [12.253, 8.845, 18.131], [7.657, 11.495, 18.128], [10.719, 11.494, 18.131], [12.251, 7.075, 17.052], [7.658, 9.73, 17.051], [10.721, 9.727, 17.053], [10.722, 4.418, 17.051], [6.125, 7.075, 17.05], [9.189, 7.076, 17.053], [9.191, 1.768, 17.052], [4.591, 4.419, 17.053], [7.657, 4.419, 17.051], [7.657, -0.885, 17.052], [3.06, 1.768, 17.053], [6.124, 1.768, 17.052], [13.783, 9.726, 17.053], [9.19, 12.379, 17.052], [4.593, -0.888, 17.052], [6.126, 10.614, 14.764], [9.192, 10.612, 14.764], [12.254, 10.612, 14.764], [4.594, 7.96, 14.764], [7.659, 7.961, 14.764], [10.722, 7.961, 14.764], [3.063, 5.305, 14.764], [6.126, 5.305, 14.764], [9.191, 5.306, 14.764], [1.531, 2.653, 14.764], [4.593, 2.653, 14.764], [7.659, 2.652, 14.764], [-0.001, -0.002, 14.764], [3.062, -0.001, 14.764], [6.126, -0.001, 14.764], [12.256, 7.076, 12.473], [7.66, 9.729, 12.473], [10.724, 9.729, 12.473], [10.724, 4.422, 12.473], [6.128, 7.076, 12.473], [9.192, 7.076, 12.473], [9.192, 1.769, 12.473], [4.596, 4.422, 12.473], [7.66, 4.422, 12.473], [7.66, -0.884, 12.473], [3.064, 1.769, 12.473], [6.128, 1.769, 12.473], [13.788, 9.729, 12.473], [9.192, 12.383, 12.473], [4.596, -0.884, 12.473], [10.724, 6.191, 11.401], [6.128, 8.845, 11.401], [9.192, 8.845, 11.401], [9.192, 3.538, 11.401], [4.596, 6.191, 11.401], [7.66, 6.191, 11.401], [7.66, 0.884, 11.401], [3.064, 3.538, 11.401], [6.128, 3.538, 11.401], [6.128, -1.769, 11.401], [1.532, 0.884, 11.401], [4.596, 0.884, 11.401], [12.256, 8.845, 11.401], [7.66, 11.498, 11.401], [10.724, 11.498, 11.401], [13.788, 7.96, 10.104], [9.192, 10.614, 10.104], [12.256, 10.614, 10.104], [12.256, 5.307, 10.104], [7.66, 7.96, 10.104], [10.724, 7.96, 10.104], [10.724, 2.653, 10.104], [6.128, 5.307, 10.104], [9.192, 5.307, 10.104], [9.192, 0.0, 10.104], [4.596, 2.653, 10.104], [7.66, 2.653, 10.104], [7.66, -2.653, 10.104], [3.064, 0.0, 10.104], [6.128, 0.0, 10.104], [12.256, 7.076, 8.824], [7.66, 9.729, 8.824], [10.724, 9.729, 8.824], [10.724, 4.422, 8.824], [6.128, 7.076, 8.824], [9.192, 7.076, 8.824], [9.192, 1.769, 8.824], [4.596, 4.422, 8.824], [7.66, 4.422, 8.824], [7.66, -0.884, 8.824], [3.064, 1.769, 8.824], [6.128, 1.769, 8.824], [13.788, 9.729, 8.824], [9.192, 12.383, 8.824], [4.596, -0.884, 8.824], [10.724, 6.191, 7.735], [6.128, 8.845, 7.735], [9.192, 8.845, 7.735], [9.192, 3.538, 7.735], [4.596, 6.191, 7.735], [7.66, 6.191, 7.735], [7.66, 0.884, 7.735], [3.064, 3.538, 7.735], [6.128, 3.538, 7.735], [6.128, -1.769, 7.735], [1.532, 0.884, 7.735], [4.596, 0.884, 7.735], [12.256, 8.845, 7.735], [7.66, 11.498, 7.735], [10.724, 11.498, 7.735], [13.787, 7.96, 5.5], [9.192, 10.614, 5.5], [12.255, 10.614, 5.5], [12.255, 5.307, 5.5], [7.66, 7.96, 5.5], [10.723, 7.96, 5.5], [10.723, 2.653, 5.5], [6.128, 5.307, 5.5], [9.192, 5.307, 5.5], [9.192, -0.0, 5.5], [4.596, 2.653, 5.5], [7.66, 2.653, 5.5], [15.319, 10.614, 5.5], [3.064, -0.0, 5.5], [6.128, -0.0, 5.5], [11.428, 7.295, 24.241], [7.149, 6.511, 24.35], [10.514, 3.03, 24.245], [12.573, 11.382, 24.268], [16.082, 7.986, 24.268], [13.712, 15.556, 24.253], [17.018, 12.339, 24.291], [13.385, 8.9, 25.935], [9.042, 8.267, 26.076], [12.385, 4.792, 25.949], [14.526, 13.17, 25.983], [10.255, 12.411, 26.024], [7.994, 3.996, 26.047], [18.912, 13.902, 26.058], [14.407, 6.529, 28.284], [10.03, 5.771, 28.284], [5.653, 5.013, 28.284], [15.501, 10.699, 28.284], [11.124, 9.941, 28.284], [16.596, 14.868, 28.284], [12.219, 14.11, 28.284], [11.854, 7.414, 29.897], [7.477, 6.655, 29.897], [10.76, 3.244, 29.897], [12.948, 11.583, 29.897], [16.231, 8.172, 29.897], [14.042, 15.753, 29.897], [17.325, 12.341, 29.897], [13.678, 9.056, 32.295], [9.3, 8.298, 32.295], [12.583, 4.886, 32.295], [14.772, 13.226, 32.295], [10.395, 12.468, 32.295], [8.206, 4.128, 32.295], [19.149, 13.984, 32.295], [14.407, 6.529, 33.908], [10.03, 5.771, 33.908], [5.653, 5.013, 33.908], [15.501, 10.699, 33.908], [11.124, 9.941, 33.908], [16.596, 14.868, 33.908], [12.219, 14.11, 33.908]]}, "work_of_adhesion_is_capped": "The calculated work to part is larger than the metal's own work of cohesion, so the work of adhesion is the latter. The work to part is the interface's, and a margin of under about 0.1 J/m² doesn't settle which would break first.", "run_times": ["search of a film's placings with PET-MAD (222 atoms): 268 s on 16 vCPUs (AMD EPYC).", "r²SCAN+rVV10 relaxation of a slab (222 atoms): 222 s on 60 vCPUs (AMD EPYC).", "r²SCAN+rVV10 relaxation of a slab, 4 runs (42 to 180 atoms): 65 to 731 s each on 16 vCPUs (AMD EPYC, Intel Xeon)."]}